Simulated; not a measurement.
{"title": "A matched pair for the selective deposition of Mo: Mo(cht)(CO)₃, with no inhibitor, on Ru(0001) and on SiO₂", "precursor": "Mo(cht)(CO)₃ [tricarbonyl(cycloheptatriene)molybdenum]", "co-reactant": "H₂ [hydrogen]", "series": ["Selective deposition: Mo(cht)(CO)₃ [tricarbonyl(cycloheptatriene)molybdenum], with no inhibitor, on two surfaces. The first is each member in turn, and the second is amorphous SiO₂ with 4.1 OH per nm²", "Selective deposition: each precursor, with no inhibitor, on two surfaces. The first is bare Ru(0001), and the second is amorphous SiO₂ with 4.1 OH per nm²"], "method": "Plane-wave PAW DFT, on periodic slabs. Learned potentials quenched any glass and proposed the poses and paths, and r²SCAN+rVV10 refined the lowest, so it gives the structures, bond lengths and charges. The other functionals' energies are single points on those structures, with hybrids only where the slab has a gap. A lower pose or path may exist, and only a few sorts of first reaction were searched.", "known_errors": "Such calculations failed our test of whether they predict a measured selectivity. A kinetic rule, which we fixed beforehand, turned their energies into a call of growth on one surface, on the other, or with no selectivity. It was right for 22 of 50 published cases (44%), where always saying “no selectivity” is right for 25. Of the 25 selective cases it got 6 and had 3 backwards, and it called 9 of the other 25 selective. Where all the functionals agreed it was right for 19 of 38. On 24 further cases it got 11, as does that same guess. This tests the slabs, the energies and that rule together, and says nothing of any one energy's accuracy. The simpler comparisons of rates that are given here weren't tested themselves, and neither they nor the methods' agreement should be read as a forecast of whether or where a film grows. Each surface is one small, ideal patch, which is taken to stay as it is. A rate is that of the most reactive site that was found, however scarce, so a face with few such sites can seem as reactive as one with many. Steps, grain boundaries, dirt, later reactions, the precursor's decomposition in the gas and the growth of nuclei are left out, so a ratio of first steps' rates isn't a film's selectivity. This method's transition states missed our check against measurements: r²SCAN+rVV10 put 18 of 19, mostly of small molecules on silicon and metals, lower against the gas than experiments do, and was off by 0.38 eV on average (76% of their mean size, or 3.7 decades in a rate at 250 °C), and rev-vdW-DF2 by 0.30 eV (59%). A second check judged r²SCAN+rVV10's mean errors by pass marks that we fixed beforehand. Its measurements are mostly of small molecules, and its desorptions mostly of weakly bound ones, near 200 K. The 55 free-energy barriers to desorption from metals were 22% off, mostly too high, which passes, but is no better than guessing one value for all (rev-vdW-DF2 was 30% off, mostly too low, and misses). Without Au and Ag r²SCAN+rVV10's error is 32%, which would miss. The 31 on bare oxides and graphite were 18% off, which passes (rev-vdW-DF2 was 29% off, and misses). The 20 prefactors of desorption were 1.5 decades off, mostly too high, which only just passes, but is no better than guessing one value for all. The 16 free-energy barriers to a first reaction on metals were 26% off, mostly too low, which misses (rev-vdW-DF2 was 26% off, mostly too low, and misses). The 14 free-energy barriers to a layer's decomposition on metals were 51% off, mostly too high, which misses, and is no better than guessing one value for all (rev-vdW-DF2 was 50% off, and misses). The worst was four times too high, in a perfect layer that left its fragments no free site, and 3 more layers gave no value. The 10 chances that a precursor reacts at a collision were 4.2 decades off, too high in 8, which misses, and is no better than guessing one value for all (rev-vdW-DF2 was 4.0 decades off, too high in 8, and misses). About half of those references are our estimates from the dose that saturates a face, whereas the calculation is for its best site. The 12 chances that H₂ or CH₄ reacts at a collision with a metal were 1.6 decades off, too high in 12, which passes (rev-vdW-DF2 was 1.0 decades off, too high in 10, and passes). The 43 full layers' densities were 27% off, which misses. On metals the outcome was right for 42 of 43 molecules that react on heating, and 18 of 27 that leave whole, which misses. Another 5 of its slowest cases hadn't ended. No rate was checked for a precursor of Mo, Ru or Hf, on a native oxide, or for any precursor on a layer. The SiO₂ slab isn't in its lowest form. The values here count from the slab as it was prepared, unless they say otherwise.", "definitions": "Energies are electronic ones, in eV, with no zero-point term. A binding energy, a top and a reaction energy count from the surface and the molecule apart, and are negative where they lie lower. A reaction's top is its highest saddle, or what stands in for one, and its products may lie higher still. Its barrier is that top above the whole molecule's bound state, as it's given. No barrier was searched between that state and the gas or a path's start, so the desorption barrier is taken as the binding's size. A reaction's values are those of the site where its path was followed, and its product may lie lower at another. A table of the fastest reaction's rates takes each method's own fastest at each temperature. A star marks what is bound to the surface, and ·H a molecule or ligand that has taken up a hydrogen.", "rates": {"about": "Rates are by transition-state theory, from each named method's energies on r²SCAN+rVV10's structures, with a value for each temperature. The spread is the range of the methods' logarithms. rev-vdW-DF2 and optB88-vdW are close kin, so their agreement shows little. Gases are ideal, with their translation, rigid rotation, symmetry number and spin. Calculated vibrations are r²SCAN+rVV10's harmonic ones, of the whole molecule and of the surface's light atoms that it engages. A small imaginary one counts as real, and any under 50 cm⁻¹ is raised to that. Estimated vibrations come from a rule of ours, which turns a gas's rigid motions into soft vibrations and is fitted to calculated ones, so their prefactors are only typical ones. On 919 calculated states, most of them outside that fit, it misses the free energy's thermal part by 12% on average (about 13-fold in a rate at 280 °C), and by far more with bulky ligands, so it's shifted to match a like calculated state where there is one. Where H₂ meets a precursor's fragment, the estimate for a top or an added product is instead the median of the like calculated ones, which misses those by 7% on average. Every site is taken to cover 0.2 nm², to match the calculated one, to ignore its neighbours and to trap each molecule that strikes it while it's empty. Desorption follows from that by detailed balance. “At once” marks a constant over kT/h, about 10¹³ s⁻¹, where this theory fails and no spread is given. A reaction's rate is how fast an unreacted site is converted for good, if that were its only reaction. A product can fall back until its by-product leaves, or until a further step uses it up, which is assumed to take a second. Only the time that a site spends unreacted is counted, so a rate can exceed that step's. An H atom that splits off an arriving molecule on a metal is assumed not to return. The rate includes the wait for a molecule, so it can't exceed the collisions, and methods that all reach that limit may still differ on the barrier. Tunnelling, other conformers and a weakly bound molecule's free gliding are left out, so the spread isn't the whole error. These are single steps on an ideal face, and not rates of growth.", "celsius": [150, 250, 350], "pressures_Pa": {"precursor": 10, "co-reactant": 100}}, "surfaces": {"Ru(0001)": {"is": "bare Ru(0001)", "work_function_eV": {"r²SCAN+rVV10": 5.15}}, "SiO₂": {"is": "amorphous SiO₂ with 4.1 OH per nm²", "note": "This is one patch of 1.5 nm² of one glass, whose sites differ from each other and from other patches'. It has strained small rings, and hollows about 5 Å deep.", "slab's_band_edges_from_the_vacuum_eV": {"r²SCAN+rVV10": {"highest_filled": -8.15, "lowest_empty": -1.93}, "HSE06-D3(BJ)": {"highest_filled": -9.09, "lowest_empty": -1.75}}}}, "precursor_on_the_clean_surfaces": {"Ru(0001)": {"doubts": ["Some of these results are doubtful; see the notes after them."], "whole_molecule": {"held_by": "3 bonds between its Mo and the face's Ru and 9 bonds between its C and the face's Ru", "shortest_distances_Å": {"its Mo to the face's Ru": 2.4, "its C to the face's Ru": 1.86}, "its_most_stretched_bond": "Mo–C, by 68%", "bader_charge_of_the_bound_molecule_e": -1.09, "binding_energy_eV": {"r²SCAN+rVV10": -5.19, "rev-vdW-DF2": -4.44, "optB88-vdW": -4.13, "spread": "1.06 eV (20%)"}, "vibrations": "calculated", "desorption": {"log10_prefactor_per_second_at_250_C": 20.3, "log10_rate_constant_per_second": {"r²SCAN+rVV10": [-42.9, -30.8, -22.6], "rev-vdW-DF2": [-33.8, -23.5, -16.5], "optB88-vdW": [-30.2, -20.5, -14.0], "spread": [12.7, 10.3, 8.6]}}}, "fastest_reaction_by_r²SCAN+rVV10_at_250_C": {"equation": "Mo(cht)(CO)₃ → C₁₀H₇MoO₃* + H*, by C–H scission", "doubts": ["Some of these results are doubtful; see the notes after them."], "sort": "scission of one of its C–H bonds", "lengths_at_its_top_Å": {"C–H, parting": 1.58}, "bader_charge_of_the_gas's_atoms_at_its_end_e": -1.42, "reaction_energy_eV": {"r²SCAN+rVV10": -5.07, "rev-vdW-DF2": -4.34, "optB88-vdW": -3.91, "spread": "1.16 eV (23%)"}, "vibrations": "calculated", "log10_prefactor_per_second_at_250_C": 13.7, "notes_on_the_results": {"doubts": ["By r²SCAN+rVV10 at 250 °C its H could return within a second, so its rate holds only if that H is carried off.", "In its product's settled form a further bond (Mo–C) is 37% longer than in the gas, and so has all but parted.", "Its reaction energy is that of a lower form of the product, to which no way was calculated."]}}, "other_reactions": [{"equation": "Mo(cht)(CO)₃ → Mo(cht)(CO)₂* + CO*", "doubts": ["Some of these results are doubtful; see the notes after them."], "r²SCAN+rVV10": {"reaction_energy_eV": -4.97}, "notes_on_the_results": {"doubts": ["At 250 °C its product mostly falls back.", "Another proposed path, which might be lower, came to nothing in DFT.", "One of its bonds parts where no saddle was located, so its saddle is that of another stage."]}}], "notes_on_the_results": {"doubts": ["The bound molecule has a bond far longer than in the gas (Mo–C, by 68%), so it's only loosely called whole. Its binding, and the barriers that count from it, are those of a molecule that has already opened or partly come apart."]}}, "SiO₂": {"cell": "1.45 nm², 101 atoms before the gas, 1×1 k-points and 540 eV", "doubts": ["The loss of its triene wasn't among the sorts that were searched, and might be faster than any that is given."], "whole_molecule": {"held_by": "2 hydrogen bonds between its O and the face's H", "shortest_distances_Å": {"its O to the face's H": 1.8}, "its_most_stretched_bond": "Mo–C, by 3%", "bader_charge_of_the_bound_molecule_e": 0.03, "binding_energy_eV": {"r²SCAN+rVV10": -1.15, "rev-vdW-DF2": -1.04, "optB88-vdW": -1.39, "HSE06-D3(BJ)": -1.27, "ωB97M-V": -1.16, "spread": "0.35 eV (30%)"}, "vibrations": "calculated", "desorption": {"log10_prefactor_per_second_at_250_C": 19.2, "log10_rate_constant_per_second": {"r²SCAN+rVV10": [6.8, 9.2, 10.8], "rev-vdW-DF2": [8.1, 10.3, 11.7], "optB88-vdW": [4.0, 6.9, 8.8], "HSE06-D3(BJ)": [5.3, 8.0, 9.8], "ωB97M-V": [6.7, 9.1, 10.7], "spread": [4.1, 3.4, 2.9]}}}, "fastest_reaction_by_r²SCAN+rVV10_at_250_C": {"equation": "O–H* + Mo(cht)(CO)₃ → O–Mo(CO)₃(cht·H)*", "doubts": ["Some of these results are doubtful; see the notes after them."], "sort": "addition of the face's O–H to its cht ligand and its Mo", "lengths_at_its_top_Å": {"O–H, parting": 1.39, "H–C, forming": 1.4, "Mo–O, forming": 3.32}, "bader_charge_of_the_gas's_atoms_at_its_end_e": 0.75, "reaction_energy_eV": {"r²SCAN+rVV10": -1.12, "rev-vdW-DF2": -1.01, "optB88-vdW": -1.33, "HSE06-D3(BJ)": -1.15, "ωB97M-V": -1.28, "spread": "0.32 eV (29%)"}, "vibrations": "calculated", "log10_prefactor_per_second_at_250_C": 13.8, "notes_on_the_results": {"doubts": ["By r²SCAN+rVV10 at 250 °C its product mostly falls back, so its rate rests on the assumed further step, and would be higher if that is quicker.", "A path with a saddle 0.14 eV lower was passed over, for its poorer product or its other stages."]}}, "other_reactions": [{"equation": "Mo(cht)(CO)₃ → Mo(cht)(CO)₂* + CO", "r²SCAN+rVV10": {"reaction_energy_with_the_by_product_in_the_gas_eV": 0.73}}]}}, "co_reactant_on_the_clean_surface": {"Ru(0001)": {"doubts": ["Some of these results are doubtful; see the notes after them."], "whole_molecule": {"held_by": "2 bonds between its H and the face's Ru", "shortest_distances_Å": {"its H to the face's Ru": 1.7}, "its_most_stretched_bond": "H–H, by 28%", "bader_charge_of_the_bound_molecule_e": -0.07, "binding_energy_eV": {"r²SCAN+rVV10": -0.68, "rev-vdW-DF2": -0.51, "optB88-vdW": -0.43, "spread": "0.25 eV (37%)"}, "vibrations": "calculated", "desorption": {"log10_prefactor_per_second_at_250_C": 14.7, "log10_rate_constant_per_second": {"r²SCAN+rVV10": [7.1, 8.5, 9.5], "rev-vdW-DF2": [9.1, 10.2, 10.9], "optB88-vdW": [10.1, 11.0, 11.6], "spread": [3.0, 2.5, 2.1]}}}, "fastest_reaction_by_r²SCAN+rVV10_at_250_C": {"equation": "H₂ → H* + H*", "doubts": ["Some of these results are doubtful; see the notes after them."], "sort": "scission of its H–H bond", "lengths_at_its_top_Å": {"H–H, parting": 1.17}, "bader_charge_of_the_gas's_atoms_at_its_end_e": -0.56, "barrier_eV": {"r²SCAN+rVV10": 0.02, "rev-vdW-DF2": 0.03, "optB88-vdW": 0.04, "spread": "0.02 eV"}, "top_eV": {"r²SCAN+rVV10": -0.66, "rev-vdW-DF2": -0.48, "optB88-vdW": -0.38, "spread": "0.28 eV (42%)"}, "reaction_energy_eV": {"r²SCAN+rVV10": -1.38, "rev-vdW-DF2": -1.17, "optB88-vdW": -1.04, "spread": "0.34 eV (25%)"}, "vibrations": "calculated", "notes_on_the_results": {"doubts": ["By r²SCAN+rVV10 at 250 °C its H could return within a second, so its rate holds only if that H is carried off."]}}, "log10_rate_of_the_fastest_reaction_per_site_per_second": {"r²SCAN+rVV10": [6.3, 6.2, 6.2], "rev-vdW-DF2": [6.3, 6.2, 6.2], "optB88-vdW": [6.3, 6.2, 6.2], "spread": [0.0, 0.0, 0.0]}, "notes_on_the_results": {"doubts": ["The bound molecule has a bond far longer than in the gas (H–H, by 28%), so it's only loosely called whole."]}}}, "comparison": {"about": "These are calculated steps on ideal slabs, and no forecast of whether or where a film grows, even where the methods agree. A rule that we built on such steps called 22 of 50 published cases of selective deposition rightly (44%), where always saying “no selectivity” gets 25. What follows comes from the same states as the rates above. The precursor's uptake is how often an empty site gains it for at least a second. Where the bound molecule stays that long, every collision is assumed to count, less any that a calculated saddle before that state turns back. Otherwise it's the collisions times the chance of its likeliest reaction that leaves its central atom there. It has a range where a product can fall back or carry that atom off, or where the whole molecule, if it ignored its neighbours, would fill most sites but leaves within a second, as the further step that uses that state up takes a second or no time. Where r²SCAN+rVV10 has a by-product leave within that second, its calculated exit is the further step, and gives no range.", "log10_of_the_precursor's_uptake_on_Ru(0001)_over_that_on_SiO₂": {"r²SCAN+rVV10": [6.4, "5.8 to 8.5", "5.7 to 10.0"], "rev-vdW-DF2": ["5.8 to 7.6", "5.8 to 9.6", "5.7 to 11.0"], "optB88-vdW": ["0.0 to 3.7", "2.8 to 6.5", "3.2 to 8.3"], "spread": [6.4, 3.1, 2.7]}, "at_250_C": "By r²SCAN+rVV10, on Ru(0001) the precursor binds by 5.2 eV and stays, and is assumed to be taken up at every collision, which is an upper limit, as any barrier on its way in is left out. On Ru(0001) its bound state already has a bond far longer than in the gas, and so is partly reacted. On SiO₂ the precursor is taken up by reacting (O–H* + Mo(cht)(CO)₃ → O–Mo(CO)₃(cht·H)*), at about 10^-4 s⁻¹, or at about 10^-2 s⁻¹ if that product, which can fall back, is used up at once. On SiO₂ that reaction may have an easier way than the one that is given, so the rate may be too low. Its calculated uptake is at least tenfold faster on Ru(0001) by all 3 methods."}}